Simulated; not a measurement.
{"formula": "Cs3Pb2I3Cl4", "space_group": "Immm", "property": "orbital make-up of the electronic states", "method": {"name": "r²SCAN+rVV10, with Löwdin's projections of the states", "program": "our DFT code", "known_error": "In our tests on 61 crystals, our DFT code and VASP agreed within 0.05 eV on a centre and 1 point on a share nine times in ten, but another choice of orbitals often changes a share by 10 to 60% of itself, and typically moves a centre by 0.1 eV, or by 0.3 for an early metal's d and 0.7 for a metal's p."}, "notes": ["Our DFT code projects the states on free atoms' orbitals, made orthogonal by Löwdin's method, and our own script averages over energy, so counts and shares are approximate.", "A shell's centre is the mean energy of the middle 80% of its filled states, over all its element's atoms, and its marks are the means around their 10% and 90% points. Its count includes its share of the bonds, so a formally empty shell has one too.", "Energies are from the valence-band top, and states are counted down to −17 eV. A shell may have gaps between its marks, so its centre is a mean and needn't be a level. Weight in a distant band can pull a mark far out, and the centre too.", "The shares of the highest filled and the lowest empty state are means over any states that are degenerate with them. Those within 0.3 eV can differ, since a flatter band nearby can outweigh that state.", "The rest of the states lies in shells that aren't named, such as most elements' outer s, or in no orbital, as between the atoms. Most metals' empty p shells aren't projected on, so their neighbours' counts and shares take in part of that weight.", "The empty d shell of Cs isn't projected on, so the other atoms' shares take in part of that weight.", "These states are calculated without spin–orbit coupling, which would split Cs 5p, I 5p and Pb 6p.", "The remaining notes are on the crystal's structure and ground state.", "Without spin–orbit coupling, the gap in r²SCAN+rVV10 of a halide of Tl or Pb is typically about 10% too narrow.", "With spin–orbit coupling a gap in r²SCAN+rVV10 is usually too narrow, so it needn't be nearer the real one than the gap without."], "structure": {"cell": {"a": 5.621, "b": 6.225, "c": 29.997}, "sites": [["Cs", "2a", 0, 0, 0], ["Cs", "4i", 0, 0, 0.186], ["Pb", "4i", 0, 0, 0.3895], ["I", "2c", 0.5, 0.5, 0], ["I", "4j", 0.5, 0, 0.097], ["Cl", "4i", 0, 0, 0.2976], ["Cl", "4j", 0.5, 0, 0.3833]], "relaxed_in": "r²SCAN+rVV10", "starting_structure": "a calculated one from the Alexandria database"}, "values": {"filled_shells": {"Cs 5p": {"electrons_per_atom": 6.0, "centre_eV": -8.04, "lower_mark_eV": -8.2, "upper_mark_eV": -7.9}, "Pb 6s": {"electrons_per_atom": 2.0, "centre_eV": -6.86, "lower_mark_eV": -9.3, "upper_mark_eV": -1.0}, "Pb 6p": {"electrons_per_atom": 1.5, "centre_eV": null, "lower_mark_eV": null, "upper_mark_eV": -2.0}, "I 5p": {"electrons_per_atom": 5.5, "centre_eV": -1.79, "lower_mark_eV": -3.3, "upper_mark_eV": -0.9}, "Cl 3p": {"electrons_per_atom": 5.6, "centre_eV": -2.44, "lower_mark_eV": -3.7, "upper_mark_eV": -1.7}}, "shares_within_0.3_eV_of_the_valence_band_top_percent": {"I 5p": 40, "Cl 3p": 29, "Pb 6s": 27, "Pb 6p": 3, "the rest": 2}, "shares_within_0.3_eV_of_the_conduction_band_bottom_percent": {"Pb 6p": 79, "I 5p": 4, "Cl 3p": 3, "the rest": 14}, "shares_of_the_highest_filled_state_percent": {"I 5p": 40, "Cl 3p": 30, "Pb 6s": 29, "the rest": 1}, "shares_of_the_lowest_empty_state_percent": {"Pb 6p": 81, "Cl 3p": 2, "I 5p": 1, "the rest": 15}}, "ground_state": {"method": "r²SCAN+rVV10", "program": "our DFT code", "energy_above_hull_meV_per_atom": 67, "magnetic_order": "none"}, "notes_on_the_results": {"notes": ["Part of Pb 6p lies far down, among the s bands, which pull its lower mark down to −13.7 eV, and can pull its centre too, which comes out at −4.63 eV, so neither is given as a value.", "The highest energy at which Cs 5p holds most of the states is −7.84 eV, with no empty range between that and the next filled states."]}, "run_times": {"this_property": ["Our DFT code, r²SCAN+rVV10 single point with density of states (12 atoms, 5×5×5 k-mesh, 10×10×10 k-mesh for the density of states): 1.9 min on 16 vCPUs (Intel Xeon)."]}}